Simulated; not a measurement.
{"formula": "Ca2NbIr3", "space_group": "P6_3/mmc", "property": "Mössbauer parameters", "of": {"nucleus": "193Ir"}, "method": {"name": "r²SCAN", "program": "dft", "known_error": "These runs use's own PAW data, which differ from the ground state's."}, "notes": ["Spin–orbit coupling is left out, which can move the gradients at and beside Ir. In our tests it moved some heavy elements' by next to nothing, and Bi's in Bi₂Se₃ by over half."], "values": {"sites": {"Ir": {"isomer_shift_mm_per_s": 1.5, "quadrupole_splitting_mm_per_s": 5.08, "Vzz_1e21_V_per_m2": 32.6, "asymmetry": 0.27, "Vzz_axis": "along c"}}}, "structure": {"cell": {"a": 5.633, "c": 8.121}, "sites": [["Ca", "4f", "1/3", "2/3", 0.0701], ["Nb", "2a", 0, 0, 0], ["Ir", "6h", 0.8264, 0.6528, 0.25]], "relaxed_in": "r²SCAN", "starting_structure": "a guess, made by putting other elements into another crystal's structure, and relaxing or resizing it with learned potentials"}, "ground_state": {"method": "r²SCAN", "program": "dft", "energy_above_hull_meV_per_atom": 0, "magnetic_order": "none"}, "notes_on_the_results": {"notes": ["The parameters are for atoms at rest. Velocities are for the γ ray of 73 keV. The splitting has the sign of eQVzz, for the ground level's tabulated quadrupole moment Q of +751 mb (Stone, IAEA, INDC(NDS)-0833, 2021).", "By Löwdin's projections in the DFT code, Ir's d orbitals hold 8.04 electrons, and dxy + dx²−y² − (dxz + dyz)/2 − dz² is −0.04, with z along the axis of Vzz. These counts move charge from anions to cations, so they compare only between sites with like neighbours, and to about 0.03 electron. A positive imbalance makes Vzz more positive, but uneven p orbitals, which aren't counted, often outweigh it.", "The isomer shift is against Ir metal, from the density at the nucleus by a straight line that is fitted to the measured shifts of 7 sites. So few sites make the known error itself unsure, and five of them are complex ions, which we calculated in salts of our own choice."]}, "run_times": {"this_property": ["r²SCAN single point with electric field gradients (12 atoms, 1,152 k-points): 97 s on 4 vCPUs (Intel Xeon).", "r²SCAN single point with electric field gradients on a coarser k-mesh as a check (12 atoms, 486 k-points): 14 s on 4 vCPUs (Intel Xeon).", "r²SCAN single point (12 atoms, 486 k-points): 30 s on 4 vCPUs (AMD EPYC).", "Together these used 9.4 vCPU-minutes."]}}